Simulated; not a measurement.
{"formula": "Sr3RuN3", "space_group": "P6_3/m", "property": "electric field gradients and quadrupole couplings", "method": {"name": "r²SCAN", "program": "dft", "known_error": "In our tests on 74 crystals, none a known magnet or with a U, 83 quadrupole couplings lay typically 10% from the measured ones, but small ones can be far off, and in four salts with nearly degenerate d orbitals Fe's Mössbauer splittings were mostly 1.6 to 3 times too large."}, "notes": ["The gradients are for atoms at rest. Vzz is the tensor's principal value of largest size. A coupling is the size of eQVzz/h, for the isotope's tabulated quadrupole moment Q (Stone, IAEA, INDC(NDS)-0833, 2021).", "The gradients are those of the magnetic state, whose order, uneven filling of the orbitals or slight distortion can give a site a gradient or an asymmetry that the structure's symmetry forbids. Where it makes a site's atoms differ, the largest is given. An NQR line leaves out the hyperfine field of that order, which would split it.", "The remaining notes are on the crystal's structure and ground state.", "r²SCAN can give a metal moments that are too large, or that the real one lacks, and can choose the wrong order."], "caution": "Some of these results are doubtful; see the notes after them.", "structure": {"cell": {"a": 7.787, "c": 5.266}, "sites": [["Sr", "6h", 0.357, 0.0916, 0.25], ["Ru", "2c", "1/3", "2/3", 0.25], ["N", "6h", 0.1092, 0.6908, 0.25]], "relaxed_in": "r²SCAN", "starting_structure": "a calculated one from the Materials Project"}, "values": {"sites": {"Sr": {"Vzz_1e21_V_per_m2": 6.47, "asymmetry": 0.16, "isotope": "87Sr", "quadrupole_coupling_size_MHz": 47.7, "highest_NQR_line_MHz": 7.94}, "Ru": {"Vzz_1e21_V_per_m2": 3.72, "asymmetry": 0.0, "isotope": "101Ru", "quadrupole_coupling_size_MHz": 41.3, "highest_NQR_line_MHz": 12.4}, "N": {"Vzz_1e21_V_per_m2": -0.29, "asymmetry": 0.16, "Vzz_axis": "at right angles to c", "isotope": "14N", "quadrupole_coupling_size_MHz": 0.142, "highest_NQR_line_MHz": 0.112}}}, "ground_state": {"method": "r²SCAN", "program": "dft", "energy_above_hull_meV_per_atom": 0, "magnetic_order": "antiferromagnetic"}, "notes_on_the_results": {"notes": ["By Löwdin's projections, N's p orbital along the axis of Vzz holds 1.37 electrons, and the two across it 1.36 each on average. These counts move charge from anions to cations, so they compare only between sites with like neighbours, and to about 0.03 electron. In our tests an imbalance of under 0.2 electron followed the gradient poorly.", "At Sr and Ru, a coarser mesh of k-points may change the gradient by up to a quarter, or by 0.04 × 10²¹ V/m² where it is small.", "The remaining notes are on the crystal's structure and ground state.", "The ground state's bands, in r²SCAN, touch or overlap only slightly, and that functional can close a real gap.", "The ground state leaves out spin–orbit coupling, which is strong on Ru, and can change or remove the moments, and with them the order and any gap."]}, "run_times": {"this_property": ["r²SCAN single point with electric field gradients, 2 runs (28 atoms, spin-polarised): 42 s (108 k-points) and 58 s (192 k-points) on 16 vCPUs (AMD EPYC).", "r²SCAN single point (28 atoms, 192 k-points, spin-polarised): 74 s on 16 vCPUs (AMD EPYC).", "Together these used 46 vCPU-minutes."]}}